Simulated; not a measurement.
{"formula": "CsAg3ZrSe4", "space_group": "P-43m", "property": "refractive index and optical absorption", "method": {"name": "r²SCAN+rVV10 by independent particles, moved to HSE06's gap, without excitons, local fields, phonons or spin–orbit coupling", "program": "dft", "known_error": "In our tests on 54 crystals with direct gaps over 1.2 eV, it missed the refractive index measured below the gap by 3% on average, while Abbe numbers were about a quarter too high, and absorption near the edge was often only half the measured."}, "notes": ["The onsets share the error of HSE06's gap. In our tests on nine compounds of Cu with an early transition metal, HSE06 was usually too wide, by 0.3 eV on average, and in two such oxides of Ag it was within 0.25.", "The remaining notes are on the crystal's structure and ground state.", "r²SCAN+rVV10 puts Cu's and Ag's filled d levels too high, so such a compound's gap is typically 0.6 to 1.1 eV too narrow, and can close."], "caution": "Some of these results are doubtful; see the notes after them.", "structure": {"cell": {"a": 6.627}, "sites": [["Cs", "1a", 0, 0, 0], ["Ag", "3c", 0, 0.5, 0.5], ["Zr", "1b", 0.5, 0.5, 0.5], ["Se", "4e", 0.2813, 0.2813, 0.2813]], "relaxed_in": "r²SCAN+rVV10", "starting_structure": "a calculated one from the Open Quantum Materials Database"}, "values": {"refractive_index_at_long_wavelengths": 2.25, "electronic_permittivity": 5.07, "refractive_index_at_589_nm": 2.4, "abbe_number": null, "onset_of_direct_absorption_at_1_per_μm_eV": 2.9, "onset_above_band_gap_eV": 0.81, "onset_of_direct_absorption_at_10_per_μm_eV": 3.75, "direct_absorption_at_589_nm_per_μm": 0, "efficiency_of_an_ideal_solar_cell_0.5_μm_thick_by_direct_absorption_percent": 3.8}, "ground_state": {"method": "r²SCAN+rVV10", "program": "dft", "energy_above_hull_meV_per_atom": 134, "magnetic_order": "none"}, "notes_on_the_results": {"notes": ["Every transition is moved up by 0.77 eV, which makes the least direct gap 2.90 eV, as in HSE06. The band gap in HSE06 is 2.09 eV, and without phonons nothing is absorbed between the two.", "The transition across r²SCAN+rVV10's least direct gap, at Γ, is allowed: its Kane energy 2|p|²/m is 4.36 eV, as a mean over polarisations. That is summed over the 3 transitions within about 0.03 eV of the lowest.", "Up to 10 eV, the mean ε₂, smoothed by 0.1 eV, has peaks of 11 at 4.6 eV, 5.6 at 6.0 eV, 5.6 at 7.7 eV and 3.2 at 9.4 eV.", "The index rises by 0.1371 from 656 to 486 nm, for an Abbe number of 10.2, which doesn't count, since with phonons the crystal would absorb some of that light across its indirect gap.", "Sunlight (AM1.5G) offers 12.7 mA/cm² above the band gap of 2.09 eV, of which a film 500 nm thick on a mirror, with no reflection at its front, absorbs 2.4 by direct transitions. With only the radiative loss of a perfect absorber with that gap, a film's efficiency would be 3.8%. With so indirect a gap a real film also absorbs with a phonon's help, as silicon does, and could be far more efficient."]}, "run_times": {"this_property": ["HSE06 single point with band energies (9 atoms, 54 k-points, bands at 2 k-points): 27 s on 16 vCPUs (Intel Xeon).", "r²SCAN+rVV10 single point with independent-particle optics (9 atoms, 54 k-points, 127 bands, k·p interpolation between the k-points): 53 s on 4 vCPUs (Intel Xeon).", "r²SCAN+rVV10 single point with independent-particle optics (9 atoms, 54 k-points, 1 k-point for the optics, 24 empty bands): 36 s on 4 vCPUs (Intel Xeon).", "Together these used 13 vCPU-minutes."]}}